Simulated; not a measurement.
{"formula": "GdS2", "space_group": "P2_1/c", "property": "effective masses", "method": {"name": "r²SCAN without spin–orbit coupling or phonons, as the bare bands' conductivity masses, averaged over each edge's carriers at 300 K", "program": "The DFT code and BoltzTraP2 26.3.1", "known_error": "We have no test on magnets, whose masses depend strongly on the functional."}, "notes": ["A carrier's mass is the harmonic mean over directions.", "The distance to the next band is the least at one k-point, among the states within 0.1 eV of the edge.", "Spin–orbit coupling on its heavy atoms can change the masses markedly.", "Spin–orbit coupling splits a degenerate valence top, and can make the holes' density-of-states mass lighter.", "The moments are held in their order, which a real crystal may have lost at 300 K. Another order, even of nearly the same energy, can halve or double a heavy mass.", "Coordinates of k are in the reciprocal axes of the conventional cell.", "The remaining notes are on the crystal's structure and ground state.", "r²SCAN can choose the wrong magnetic order, or give one to a crystal that really has none."], "values": {"electron_mass_mₑ": 0.42, "electron_masses_by_direction_mₑ": {"along c": 0.36, "along b": 0.37, "along a": 0.61}, "electron_density_of_states_mass_mₑ": 0.43, "effective_density_of_conduction_states_at_300_K_per_cm3": 7e+18, "conduction_bottom_at": "Γ", "distance_to_the_next_conduction_band_of_its_spin_eV": 0.98, "hole_mass_mₑ": 0.42, "hole_masses_by_direction_mₑ": {"along c": 0.22, "along b": 0.4, "along a": 8.7}, "hole_density_of_states_mass_mₑ": 2.0, "effective_density_of_valence_states_at_300_K_per_cm3": 7.2e+19, "valence_top_at": "zone-boundary point k = (0.5, 0.5, −0.5)", "distance_to_the_next_valence_band_of_its_spin_eV": 0.0}, "structure": {"cell": {"a": 7.956, "b": 3.952, "c": 7.915, "beta": 90.15}, "sites": [["Gd", "4e", 0.2243, 0.2112, 0.3706], ["S", "4e", 0.1321, 0.7377, 0.1257], ["S", "4e", 0.4967, 0.6584, 0.3906]], "relaxed_in": "r²SCAN", "starting_structure": "a calculated one from the Materials Project"}, "ground_state": {"method": "r²SCAN", "program": "dft", "energy_above_hull_meV_per_atom": 5, "magnetic_order": "antiferromagnetic"}, "notes_on_the_results": {"notes": ["Two bands of one spin meet at the valence top.", "The remaining notes are on the crystal's structure and ground state.", "At its size, the gap in r²SCAN is typically 20 to 40% too narrow, by our tests, and can be under half the real one."]}, "run_times": {"this_property": ["r²SCAN single point with band energies, 7 runs (12 atoms, 168 k-points, spin-polarised): from 22 s (bands at 1 k-point) to 52 s (bands at 320 k-points) on 16 vCPUs (AMD EPYC), summing to 4.5 min.", "BoltzTraP2, band interpolation and Boltzmann transport (12 atoms, 6 bands, 644 irreducible k-points): 34 s on 4 vCPUs (AMD EPYC).", "Together these used 73 vCPU-minutes."]}}